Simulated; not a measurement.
{"formula": "Ca5Si2O8(CO3)", "space_group": "P2_1/c", "property": "point defect", "of": {"defect": "Ca vacancy", "site": ["Ca", "4e", 0.3262, 0.0082, 0.1333]}, "method": {"name": "HSE06 supercell at one k-point, with the atoms held where r²SCAN left them after a search in PBEsol, and corrected for its size", "program": "VASP 6.6.1, with our DFT code for the band gap and the permittivities, and pydefect 0.10.1 for the correction", "known_error": "This sort of defect wasn't checked systematically, but donors' levels deeper than 0.1 eV were 0.3 eV from measured ones on average, and anion vacancies' 0.5 eV; it binds localised holes less deeply than our study in r²SCAN, by up to 2 eV in the widest gaps."}, "notes": ["At a charge of 0 or above, the vacancy's holes can bond the anions around it in many ways. So further starting structures brought those anions together, or moved one towards the empty site. The most promising new structures, if any, were also relaxed in r²SCAN, and count where it finds them clearly lower. A still lower one isn't ruled out.", "Only the nearest neighbours are listed, so longer bonds may be left out.", "The remaining notes are on the crystal's structure and ground state.", "The gap in r²SCAN is typically 20 to 30% too narrow, by our tests."], "caution": "Some of these results are doubtful; see the notes after them.", "values": {"host_band_gap_eV": 6.39, "stable_charges": [0, -1, -2], "transition_levels": [{"charges": "0/-1", "above_valence_band_eV": 0.33, "below_conduction_band_eV": 6.07}, {"charges": "-1/-2", "above_valence_band_eV": 0.92, "below_conduction_band_eV": 5.47}]}, "structure": {"cell": {"a": 14.145, "b": 6.687, "c": 10.456, "beta": 101.35}, "sites": [["Ca", "4e", 0.0445, 0.0608, 0.2602], ["Ca", "4e", 0.111, 0.7418, 0.0323], ["Ca", "4e", 0.3262, 0.0082, 0.1333], ["Ca", "4e", 0.3308, 0.0086, 0.5458], ["Ca", "4e", 0.4264, 0.6599, 0.3595], ["Si", "4e", 0.1044, 0.2497, 0.0266], ["Si", "4e", 0.4434, 0.223, 0.3666], ["C", "4e", 0.2196, 0.6994, 0.3114], ["O", "4e", 0.0305, 0.1617, 0.8991], ["O", "4e", 0.0337, 0.1523, 0.6162], ["O", "4e", 0.1288, 0.7181, 0.2924], ["O", "4e", 0.1653, 0.0686, 0.1095], ["O", "4e", 0.17, 0.0766, 0.4769], ["O", "4e", 0.2638, 0.6974, 0.2141], ["O", "4e", 0.2703, 0.688, 0.4289], ["O", "4e", 0.3887, 0.1667, 0.7349], ["O", "4e", 0.4031, 0.505, 0.8607], ["O", "4e", 0.418, 0.1641, 0.9948], ["O", "4e", 0.4406, 0.7415, 0.1265]], "relaxed_in": "r²SCAN", "starting_structure": "a measured one from the Crystallography Open Database"}, "ground_state": {"method": "r²SCAN", "program": "our DFT code", "energy_above_hull_meV_per_atom": 0, "magnetic_order": "none"}, "notes_on_the_results": {"notes": ["Charges from +2 to −2 were calculated, in a supercell of 152 atoms whose images lie 12.4 Å apart. There, at one mean-value k-point, away from Γ, VASP relaxed 48 defect structures with PBEsol, and then, with r²SCAN, the best at each charge that the defect held. A relaxation stops, often at its first step in the second functional, once it is predicted to gain under 4 meV more in the first or 8 meV in the second, and that gain is counted. One that runs out of steps may have up to 50 meV left. The size correction (after Kumagai and Oba) uses a static permittivity of 8.6 to 11.8 by axis. Of three sites it is on the one that is lowest at a charge of −2, by 0.71 and 1.20 eV in PBEsol. Its other charges were started only there, and on another site its levels may differ. Of the five sites that Ca has, only three were calculated.", "VASP then ran HSE06 on two of the defect's structures and on the perfect cell, with the atoms held. Those are the states that were stable in r²SCAN or might become so. The valence-band top is the perfect cell's highest level, moved by r²SCAN's step from its k-point to the true top, and the gap of 6.4 eV is HSE06's by our DFT code.", "A hybrid can put a charge's structures and spins in another order than r²SCAN does, and tends to favour bonds between anions. So any other one that r²SCAN had relaxed was to be repeated too, if by r²SCAN's differences of energy it would come within 0.2 eV of being stable in HSE06, within 0.5 eV at a charge that HSE06 hadn't yet run, or within 0.8 eV where it has more such bonds than r²SCAN's choice. That added one run, at a charge of 0. By that, the charge of 0 comes out stable too.", "As the Fermi level rises through the gap, the defect's charge goes from 0 to −1, then −2. (0/−1) lies 0.33 eV above the valence-band top and 6.07 eV below the conduction-band bottom. (−1/−2) lies 0.92 eV above the valence-band top and 5.47 eV below the conduction-band bottom. No positive state was found to be stable in the gap.", "Counting from the valence-band top, the study from r²SCAN's energies, in the same gap, has (0/−1) not settled; (−1/−2) at 1.79 eV. That study's energy at a charge of −1 isn't plain r²SCAN's, whose self-interaction tends to spread a carrier. The trapped hole's energy is taken from its orbital, as calculated in the same structure without that carrier.", "At a charge of −2, its 7 nearest O (at first 2.28 to 2.50 Å away) move about 0.15 Å outwards. At a charge of −1, with one unpaired electron and 93% of the atoms' spin on two O, its 7 nearest O (at first 2.28 to 2.50 Å away) move about 0.15 Å outwards. At a charge of 0, one O atom nearby moves 1.3 Å, and then has 1 C at 1.39 Å and 1 O at 1.49 Å, while one other O atom moves 0.9 Å.", "At a charge of 0, HSE06 leaves a force of 1.1 eV/Å, net of any in the perfect cell, on an atom, so that state might gain up to some tenths of an eV by relaxing. With self-interaction taken out, the study in r²SCAN traps a hole 1.79 eV from the valence-band top, at a charge of −1. Methods can differ by half an eV or more on such a carrier, even on one structure.", "HSE06 often makes so wide a gap too narrow, by a few tenths of an eV or, in the widest, by over 2 eV, so levels may lie further from one edge or both than is given, and one just inside the true gap may be missed."]}, "run_times": {"this_property": ["Our DFT code, r²SCAN single point (76 atoms, 12 k-points): 11 s on 16 vCPUs (AMD EPYC).", "Our DFT code, HSE06 single point with band energies (76 atoms, 9 k-points, bands at 1 k-point): 6.3 min on 32 vCPUs (AMD EPYC).", "Our DFT code, r²SCAN single point with band energies (76 atoms, 30 k-points, bands at 4 k-points): 28 s on 16 vCPUs (AMD EPYC).", "Our DFT code, r²SCAN DFPT Γ-point phonons, permittivity and Born charges with their ground state (76 atoms, 12 k-points, further k-points of its own for the field's response): 6.1 min on 16 vCPUs (AMD EPYC).", "pydefect, finite-size charge corrections, 40 runs: 2 to 6 s each on 4 vCPUs, summing to 1.9 min.", "Its runs, timed or not, include those on the perfect crystal, and the semilocal search for the defect's structures."]}}